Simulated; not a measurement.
{"formula": "MgTe", "space_group": "F-43m", "property": "barrier to an ion's migration", "of": {"ion": "Mg", "charge": 2, "mechanism": "vacancy", "path": "the easiest"}, "method": {"name": "HSE06 in a supercell, on paths from nudged elastic bands in the learned potential PET-MAD", "program": "The DFT code, with UPET 0.3.1 and ASE 3.30 for the paths", "known_error": "In our tests on 21 barriers of charged defects in insulators, nearly all of them vacancies, HSE06 missed the measured one by 0.16 eV on average and was too low in 17, where r²SCAN missed by 0.13 eV."}, "notes": ["The barrier is the least energy, above the lowest form of one isolated vacancy, at which the hops that were found join into an endless path. The energy to make the vacancy, its binding to other defects, and zero-point motion are left out.", "The potential's own figures and the size corrections come from structures that the learned potential PET-MAD relaxed and DFT didn't. The potential was trained on r²SCAN, and has no notion of charge.", "Each energy has its own size correction, for the strain between the defect and its periodic copies, which the potential finds in a cell of 324 atoms. By a sum over point charges, the charge's interaction with its copies makes the barrier too high by about 0.7 eV divided by the static permittivity, which wasn't calculated.", "HSE06 samples the supercell's whole zone with one special k-point.", "The search follows a limited number of forms and hops, and can miss a lower path.", "Fixed settings of the search for hops, unless a run says otherwise: BFGS relaxes the defect's forms to 0.015 eV/Å or for 150 steps, whichever comes first. Each hop is first relaxed halfway along, in up to 5 of the roomiest ways past the atoms in between. Only hops that may bear on a barrier, and a few more, get a band, by one of those ways. Another way gets one only if its middle lies below that band's top, so a lower way can be missed. A band starts with 5 to 9 images between its ends, and has springs of 1 eV/Å² and the improved tangent. FIRE moves it to 0.3 eV/Å or for 25 steps, and then, with its top image climbing and looser limits for the others, to 0.04 eV/Å or for 80 steps. A band that passes a resting place is split there. A top image that hasn't settled is then moved on its own, by BFGS. A hop is given up if its ends relax to other places, if over 0.12 eV/Å is left on its top image, or if an atom jumps over 2.2 Å between images. In a larger cell BFGS relaxes each form and saddle to 0.01 eV/Å or for 110 steps, with a saddle kept from moving along its band. Any band still running 120 minutes into the search is stopped, and so is any relaxation at 180 minutes.", "Fixed settings of DFT's correction of a hop: it takes up to 10 quasi-Newton steps, which start from the potential's force constants and move no atom over 0.2 Å. They end once the next is predicted to change the energy by under 0.02 eV, or 0.06 after the last that is allowed, and that change is added. A saddle whose first forces reach 0.15 eV/Å (rms) is also tested by a step off it, if any step is left. HSE06 takes its own such steps after the semilocal functional's, from that one's geometry and force constants wherever it has settled the cell.", "The values leave out spin–orbit coupling.", "The remaining notes are on the crystal's structure and ground state.", "The gap in r²SCAN+rVV10 is typically 20 to 30% too narrow, by our tests.", "With spin–orbit coupling a gap in r²SCAN+rVV10 is usually too narrow, so it needn't be nearer the real one than the gap without."], "structure": {"cell": {"a": 6.441}, "sites": [["Mg", "4a", 0, 0, 0], ["Te", "4c", 0.25, 0.25, 0.25]], "relaxed_in": "r²SCAN+rVV10", "starting_structure": "a calculated one from the Open Quantum Materials Database"}, "values": {"barrier_eV": 0.75, "path_crosses_the_crystal": "in all three directions", "hops_calculated_in_DFT": [{"between": "two Mg sites", "length_Å": 4.55, "direction": "along ⟨110⟩", "saddle_above_the_lowest_form_eV": 0.75}], "neighbours_of_the_moving_ion": {"at_the_limiting_saddle": "5 Te at 2.69 to 3.09 Å and 2 Mg at 3.57 Å", "nearest_other_atom_there": "Te at 4.14 Å", "nearest_Te_there_had_they_not_moved": "2.38 to 3.35 Å", "nearest_Te_when_it_is_on_its_lattice_site": "4 at 2.79 Å"}, "size_correction_in_the_barrier_eV": 0.0, "by_the_learned_potential_alone": {"barrier_eV": 0.81, "energies_along_the_limiting_hop_without_size_correction_eV": [0.0, 0.13, 0.46, 0.71, 0.8, 0.81, 0.81, 0.73, 0.47, 0.13, 0.0], "limiting_hop_bows_by_Å": 0.8}}, "ground_state": {"method": "r²SCAN+rVV10", "program": "dft", "energy_above_hull_meV_per_atom": 0, "magnetic_order": "none"}, "notes_on_the_results": {"notes": ["The supercell has 54 atoms and repeats every 13.7 Å, with the crystal's lattice held. The vacancy is made by removing Mg²⁺, against a uniform background charge, so no polaron goes with it. The lattice is r²SCAN+rVV10's, and HSE06's own could give another barrier. Nothing is added to HSE06 for the dispersion forces that the ground state's method has. The potential has no notion of charge, so its own energies may be those of another charge.", "For comparison, r²SCAN+rVV10 by the DFT code puts the limiting saddle 0.73 eV above the same form of the vacancy, with the same correction for the cell's size, where HSE06 has 0.75. r²SCAN+rVV10's forces were already small for the vacancy, which it left as the potential had relaxed it.", "On the vacancy as the potential had relaxed it, HSE06 found forces of 0.06 eV/Å (rms), and took 1 step, which moved atoms by up to 0.09 Å. On the saddle as r²SCAN+rVV10 had relaxed it, HSE06 found forces of 0.01 eV/Å (rms), for which the change from relaxing, under 0.02 eV, was only estimated.", "Of 2 candidate hops, the potential has a finished band for 1. Those with no finished band include one of 6.44 Å along ⟨100⟩, whose roughly relaxed middle lies at 1.35 eV.", "In the supercell the potential has 0.81 eV for the saddle that limits its own easiest path, and on the same structures, with no atom moved, a second potential, PET-OMat, has 0.57 eV."]}, "run_times": {"this_property": ["HSE06 single point, 4 runs: from 6 s (2 atoms, 4×4×4 k-mesh) to 73 s (53 atoms, 1 k-point, charged cell) on 16 vCPUs (AMD EPYC), summing to 3.6 min.", "r²SCAN+rVV10 single point, 4 runs: from 4 s (2 atoms, 4×4×4 k-mesh) to 36 s (53 atoms, 1 k-point, charged cell) on 4 vCPUs (AMD EPYC), summing to 1.8 min.", "The learned potential PET-MAD, relaxations and nudged elastic bands for a vacancy's hops, then single points of the smaller cell in PET-OMat (53 atoms, at least 1 path, minima and saddles relaxed again with 323 atoms): 54 s on 16 vCPUs (AMD EPYC).", "The learned potential PET-MAD, finite-difference Hessian to precondition DFT's steps, 2 runs (53 atoms): 46 to 48 s each on 4 vCPUs (AMD EPYC).", "Together these used 85 vCPU-minutes."]}}